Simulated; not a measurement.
{"formula": "Ba7Sn3O2", "space_group": "Cmmm", "property": "Bader charges", "method": {"name": "r²SCAN, with Bader's analysis of the density", "program": "our DFT code", "known_error": "In our tests on over 100 crystals, our DFT code's and VASP's mean charges of an element differed by 0.01 e in the median, and by about 0.3 e at most, in perchlorates, where our DFT code's match a calculation with all the electrons."}, "notes": ["Sites are numbered by element in the order of the structure's list, and are given only where an element's atoms differ by 0.05 e or more.", "A Bader charge is not an oxidation state: in a salt it's usually smaller, and in an alloy it also counts how the atoms share the space.", "Our own script averages the atoms' charges, and gives any maximum of the density on a bond between two like atoms of a non-metal or metalloid to those atoms.", "Electrons between the atoms, as in an electride, count as an atom's unless the density has a maximum there.", "The values leave out spin–orbit coupling."], "caution": "The crystal's structure or ground state is in some doubt; see the notes after the results.", "structure": {"cell": {"a": 5.536, "b": 27.269, "c": 5.331}, "sites": [["Ba", "2a", 0, 0, 0], ["Ba", "4i", 0, 0.204, 0], ["Ba", "4i", 0, 0.3989, 0], ["Ba", "4j", 0, 0.0998, 0.5], ["Sn", "2c", 0.5, 0, 0.5], ["Sn", "4j", 0, 0.3065, 0.5], ["O", "4i", 0, 0.1015, 0]], "relaxed_in": "r²SCAN", "starting_structure": "a calculated one from the Alexandria database"}, "values": {"mean_charges_e": {"Ba": 1.2, "Sn": -1.82, "O": -1.49}, "charges_of_unlike_sites_e": {"Sn1": -2.11, "Sn2": -1.67}, "mean_basin_volumes_Å3": {"Ba": 29.3, "Sn": 54.9, "O": 16.5}}, "ground_state": {"method": "r²SCAN", "program": "our DFT code", "energy_above_hull_meV_per_atom": 88, "magnetic_order": "antiferromagnetic"}, "notes_on_the_results": {"notes": ["The remaining notes are on the crystal's structure and ground state.", "DFT often gives a metal weak moments that the real one lacks, so this one's may not be real."]}, "run_times": {"this_property": ["Our DFT code, r²SCAN single point with Bader charges (24 atoms, 135 k-points, spin-polarised): 90 s on 16 vCPUs (AMD EPYC)."]}}